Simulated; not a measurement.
{"formula": "ZrSnTe4", "space_group": "Cmc2_1", "property": "Seebeck coefficient against doping and temperature", "of": {"carriers": "electrons"}, "method": {"name": "Boltzmann equation at a constant relaxation time, on HSE06's bands with spin–orbit coupling, as our own script fitted them to its levels and r²SCAN's", "program": "The DFT code and BoltzTraP2 26.3.1", "known_error": "In our tests on 16 doped crystals with gaps under 1 eV in r²SCAN, it missed 66 measured coefficients by 20 μV/K in the median, and nine in ten by under 70. Our checks add no k-points between the lines that a note describes, so a value can occasionally be off by several times what they show, above all where many bands cross near an edge, as in a supercell."}, "notes": ["The undoped values hang on the gap, and the coefficient above all on the assumption that electrons and holes have the same relaxation time. At 300 K they hold only for a perfect crystal, since a real one's defects can outnumber so few carriers.", "Each mass is that of one parabolic band with as many electrons and the same conductivity or Seebeck coefficient. Those are of the electrons alone, and count the undoped crystal's own among them.", "The values without an axis are for grains of all orientations side by side.", "While one sign of carrier conducts, the coefficient depends on how the relaxation time changes with energy, and not on its length. The second set of values has scattering in proportion to the density of states, which in doped crystals missed measurements by more, nearly always falling short, and sometimes had the wrong sign.", "The highest power factor is sought among the dopings of 10¹⁷ to 10²¹ per cm³ that give the coefficient the carriers' own sign, and leave the Fermi level within 0.5 eV of the gap.", "Doping only moves the Fermi level in the static crystal's bands, which is crude at 10²¹ per cm³. Phonon drag and polarons are left out, and whether the crystal can be so doped or so heated isn't calculated."], "caution": "The crystal's structure or ground state is in some doubt; see the notes after the results.", "values": {"net_doping_per_cm3": [1e+18, 1e+19, 1e+20, 1e+21], "seebeck_coefficient_microvolt_per_K": {"300 K": [-465, -273, -120, -28], "600 K": [-457, -378, -196, -60], "900 K": [-19, -325, -248, -91]}, "seebeck_coefficient_with_scattering_by_density_of_states_microvolt_per_K": {"300 K": [-398, -204, -52, 13], "600 K": [-208, -295, -122, 3], "900 K": [202, -98, -168, -18]}, "seebeck_coefficient_by_axis_microvolt_per_K": {"a": {"300 K": [-471, -278, -128, -32], "600 K": [-519, -389, -207, -66], "900 K": [-175, -382, -258, -94]}, "b": {"300 K": [-457, -264, -106, -16], "600 K": [-463, -359, -176, -38], "900 K": [-31, -313, -223, -62]}, "c": {"300 K": [-463, -270, -118, -22], "600 K": [-335, -370, -190, -61], "900 K": [155, -220, -244, -101]}}, "conductivity_over_relaxation_time_1e18_per_ohm_m_s": {"300 K": [0.06, 0.59, 5.2, 29], "600 K": [0.057, 0.48, 4.4, 26], "900 K": [0.29, 0.46, 3.5, 22]}, "conductivity_over_relaxation_time_by_axis_1e18_per_ohm_m_s": {"a": {"300 K": [0.09, 0.89, 8.2, 55], "600 K": [0.087, 0.77, 7.3, 49], "900 K": [0.36, 0.73, 6.0, 42]}, "b": {"300 K": [0.045, 0.44, 3.6, 14], "600 K": [0.037, 0.32, 2.8, 13], "900 K": [0.16, 0.27, 2.0, 11]}, "c": {"300 K": [0.045, 0.45, 3.9, 18], "600 K": [0.046, 0.35, 3.2, 17], "900 K": [0.34, 0.37, 2.5, 15]}}, "undoped_seebeck_coefficient_microvolt_per_K": {"300 K": 100, "600 K": 48, "900 K": 43}, "undoped_seebeck_coefficient_with_scattering_by_density_of_states_microvolt_per_K": {"300 K": 550, "600 K": 313, "900 K": 226}, "undoped_seebeck_coefficient_by_axis_microvolt_per_K": {"a": {"300 K": -187, "600 K": -163, "900 K": -113}, "b": {"300 K": -138, "600 K": -21, "900 K": 30}, "c": {"300 K": 466, "600 K": 270, "900 K": 199}}, "undoped_conductivity_over_relaxation_time_1e18_per_ohm_m_s": {"300 K": 9.7e-05, "600 K": 0.033, "900 K": 0.29}, "undoped_conductivity_over_relaxation_time_by_axis_1e18_per_ohm_m_s": {"a": {"300 K": 0.00011, "600 K": 0.038, "900 K": 0.35}, "b": {"300 K": 5.7e-05, "600 K": 0.019, "900 K": 0.17}, "c": {"300 K": 0.00012, "600 K": 0.042, "900 K": 0.36}}, "undoped_carriers_of_each_sign_per_cm3": {"300 K": 690000000000000.0, "600 K": 2.9e+17, "900 K": 3.1e+18}, "fermi_level_above_the_conduction_band_bottom_eV": {"300 K": [-0.07, -0.01, 0.08, 0.29], "600 K": [-0.21, -0.09, 0.04, 0.26], "900 K": [-0.29, -0.2, -0.02, 0.23]}, "conductivity_mass_in_electron_masses": {"300 K": [0.47, 0.47, 0.54, 0.97], "600 K": [0.58, 0.59, 0.64, 1.1], "900 K": [0.76, 0.76, 0.81, 1.3]}, "seebeck_mass_in_electron_masses": {"300 K": [0.8, 0.82, 0.97, 0.92], "600 K": [0.95, 0.96, 1.0, 1.0], "900 K": [1.0, 1.0, 1.0, 1.1]}, "highest_power_factor_over_relaxation_time_1e10_W_per_m_K2_s": {"300 K": 7.6, "600 K": 18, "900 K": 26}, "doping_at_that_power_factor_per_cm3": {"300 K": 1e+20, "600 K": 2e+20, "900 K": 3e+20}, "seebeck_coefficient_at_that_power_factor_microvolt_per_K": {"300 K": -109, "600 K": -153, "900 K": -168}, "gap_of_these_bands_eV": 0.5}, "structure": {"cell": {"a": 4.075, "b": 16.439, "c": 11.46}, "sites": [["Zr", "4a", 0, 0.1497, 0], ["Sn", "4a", 0, 0.2754, 0.1899], ["Te", "4a", 0, 0.1099, 0.7364], ["Te", "4a", 0, 0.2256, 0.4306], ["Te", "4a", 0, 0.4, 0.6811], ["Te", "4a", 0, 0.4821, 0.4737]], "relaxed_in": "r²SCAN+rVV10", "starting_structure": "a calculated one, made by putting other elements into a structure from the Materials Project or the Crystallography Open Database and relaxing it with the learned potential PET-OMat"}, "ground_state": {"method": "r²SCAN+rVV10", "program": "dft", "energy_above_hull_meV_per_atom": 5, "magnetic_order": "none"}, "notes_on_the_results": {"notes": ["The bands are r²SCAN's, corrected by a fit to HSE06's own levels at 36 k-points. Near the edges the fit misses a point that is left out of it by about 2 meV, on average.", "The bands have a gap of 0.50 eV, against a gap of 0.28 eV in r²SCAN with spin–orbit coupling. HSE06 was made self-consistent on a thin k-mesh, which can widen a narrow gap by about 0.05 eV.", "Within 0.3 eV of their bottom, the conduction bands have minima at the zone-boundary point k = (0, 0, 0.5) (one valley, shared by 2 bands), at the zone-boundary point k = (0, 1, 0) (one valley, 0.08 eV higher) and at a point near k = (0.36, 0.01, 0) (2 valleys, in one spin–orbit branch, 0.28 eV higher). Here k is in the reciprocal axes of the conventional cell. Valleys with a barrier of under 15 meV between them count as one. Where the coupling parts the spins, a valley that is named for a point may lie beside it. Where two bands cross, the interpolation can make the crossing look like a valley.", "The sums count the calculated bands' states within 1.2 eV of the band edges, with BoltzTraP2's limit on the Fermi function's argument (fd._FD_XMAX) set to 60. For the second set, our script finds the mean squared velocity at each energy in bins of 0.005 meV, on up to eight randomly shifted k-meshes.", "BoltzTraP2 interpolated the bands from 349 k-points that symmetry leaves distinct, and misses further points near the edges by about 3 meV. The crystal's lattice planes lie up to 11.5 Å apart, so each k-point near a band edge was put on a line of 12 across the zone, at right angles to those planes. As a check, the sums were repeated with lines of half as many, and with a Fourier series that is smoother from one line to the next, each time with other random shifts. That changes the given tables of Seebeck coefficients and conductivities by 5% or less, with a coefficient's size taken as at least 86 μV/K and at most 500.", "The undoped crystal's own electrons and holes change the coefficient by 10 μV/K or more up to 10¹⁸ per cm³ at 600 K and up to 10¹⁹ at 900 K, and the second set's often at heavier doping and lower temperature too. Those values hang on the gap, and on giving electrons and holes the same relaxation time.", "The remaining notes are on the crystal's structure and ground state.", "In r²SCAN+rVV10, a gap as narrow as this crystal's is often half the real one, or less."]}, "run_times": {"this_property": ["r²SCAN single point, 2 runs (12 atoms): 15 s (24 k-points) and 17 s (120 k-points) on 4 vCPUs.", "r²SCAN single point with band energies, 2 runs (12 atoms, 81 k-points): 40 s (bands at 8 k-points) and 41 s (bands at 72 k-points) on 4 vCPUs (Intel Xeon).", "r²SCAN+SOC single point with band energies, 5 runs (12 atoms, 81 k-points): from 26 s (bands at 28 k-points) to 73 s (bands at 64 k-points) on 16 vCPUs (AMD EPYC), summing to 3.7 min.", "Gaussian-process model of a hybrid's correction to the bands, 3 runs: 2 to 3 s each on 4 vCPUs (AMD EPYC), summing to 7 s.", "HSE06+SOC single point with band energies, 3 runs (12 atoms, 10 k-points, light settings): from 2.1 min (bands at 9 k-points) to 6.6 min (bands at 12 k-points) on 32 vCPUs, summing to 13 min.", "r²SCAN+SOC single point with band energies, 3 runs (12 atoms, 81 k-points): from 2.3 min (bands at 65 k-points) to 3.0 min (bands at 66 k-points) on 16 vCPUs (Intel Xeon), summing to 7.8 min.", "BoltzTraP2, band interpolation and Boltzmann transport, 3 runs (12 atoms, 18 bands): from 11 s (290 irreducible k-points) to 20 s (349 irreducible k-points) on 4 vCPUs (AMD EPYC), summing to 46 s.", "BoltzTraP2, band interpolation and search for valleys (12 atoms, 18 bands, 158 irreducible k-points): 3 s on 4 vCPUs (AMD EPYC).", "Together these used 10 vCPU-hours."]}}